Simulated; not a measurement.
{"formula": "CuUO4", "space_group": "P2_1/c", "property": "effective masses", "method": {"name": "r²SCAN without spin–orbit coupling or phonons, as the bare bands' conductivity masses, averaged over each edge's carriers at 300 K", "program": "The DFT code and BoltzTraP2 26.3.1"}, "notes": ["A carrier's mass is the harmonic mean over directions.", "The distance to the next band is the least at one k-point, among the states within 0.1 eV of the edge.", "The masses are averaged over magnetic domains.", "The moments are held in their order, which a real crystal may have lost at 300 K. Another order, even of nearly the same energy, can halve or double a heavy mass.", "In reality an actinide's 5f bands are much changed by spin–orbit coupling and by correlation, which are left out, so the figures for any edge that is made of them are only a rough guide.", "The remaining notes are on the crystal's structure and ground state.", "r²SCAN can choose the wrong magnetic order, or give one to a crystal that really has none."], "caution": "Some of these results are doubtful; see the notes after them.", "structure": {"cell": {"a": 5.454, "b": 4.976, "c": 6.232, "beta": 111.58}, "sites": [["Cu", "2a", 0, 0, 0], ["U", "2d", 0.5, 0, 0.5], ["O", "4e", 0.1871, 0.2067, 0.4242], ["O", "4e", 0.3302, 0.6813, 0.6603]], "relaxed_in": "r²SCAN", "starting_structure": "a calculated one from the Materials Project"}, "values": {"electron_mass_mₑ": 3.6, "electron_masses_by_direction_mₑ": {"at 8° from the normal to the bc plane": 2.0, "along b": 4.5, "at 8° from c": 8.8}, "electron_density_of_states_mass_mₑ": 4.9, "effective_density_of_conduction_states_at_300_K_per_cm3": 2.7e+20, "distance_to_the_next_conduction_band_of_its_spin_eV": 0.07, "hole_mass_mₑ": 4.1, "hole_masses_by_direction_mₑ": {"at 8° from the normal to the bc plane": 2.3, "along b": 4.3, "at 8° from c": 18}, "hole_density_of_states_mass_mₑ": 4.9, "effective_density_of_valence_states_at_300_K_per_cm3": 2.7e+20, "distance_to_the_next_valence_band_of_its_spin_eV": 0.02}, "ground_state": {"method": "r²SCAN", "program": "dft", "energy_above_hull_meV_per_atom": 9, "magnetic_order": "antiferromagnetic"}, "notes_on_the_results": {"notes": ["The gap of these bands, 1.19 eV, is well under HSE06's, 3.20, but HSE06 can overstate the gaps of such compounds, so either may be the nearer.", "The magnetic cell is twice as large as the crystal's primitive cell. That folds the bands, so the next band can be the same one, brought from another wavevector.", "The remaining notes are on the crystal's structure and ground state.", "Without a U, the gap in r²SCAN of a compound with moments on an open d shell can be several times too narrow."], "on_the_method": {"known_error": "We have no test on magnets or on bands as narrow as its electrons' and holes', whose masses depend strongly on the functional, and whose real carriers often hop as small polarons."}}, "run_times": {"this_property": ["r²SCAN single point with band energies, 5 runs (24 atoms, 120 k-points, spin-polarised): from 2.2 min (bands at 91 k-points) to 5.9 min (bands at 320 k-points) on 16 vCPUs (AMD EPYC), summing to 17 min.", "BoltzTraP2, band interpolation and Boltzmann transport (24 atoms, 20 bands, 615 irreducible k-points): 13 s on 4 vCPUs (AMD EPYC).", "Together these used 4.5 vCPU-hours."]}}